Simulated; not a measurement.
{"formula": "Ca4Mg3Au", "space_group": "P4/mmm", "property": "electric field gradients and quadrupole couplings", "method": {"name": "r²SCAN", "program": "dft", "known_error": "These runs use's own PAW data, which differ from the ground state's."}, "notes": ["The gradients are for atoms at rest. Vzz is the tensor's principal value of largest size. A coupling is the size of eQVzz/h, for the isotope's tabulated quadrupole moment Q (Stone, IAEA, INDC(NDS)-0833, 2021). A site's number counts its element's sites in the structure's order.", "Spin–orbit coupling is left out, which can move the gradients at and beside Au. In our tests it moved some heavy elements' by next to nothing, and Bi's in Bi₂Se₃ by over half."], "caution": "Some of these results are doubtful; see the notes after them.", "structure": {"cell": {"a": 3.74, "c": 16.612}, "sites": [["Ca", "2g", 0, 0, 0.1316], ["Ca", "2g", 0, 0, 0.3979], ["Mg", "1c", 0.5, 0.5, 0], ["Mg", "2h", 0.5, 0.5, 0.2624], ["Au", "1d", 0.5, 0.5, 0.5]], "relaxed_in": "r²SCAN", "starting_structure": "a calculated one from the Alexandria database"}, "values": {"sites": {"Ca1": {"Vzz_1e21_V_per_m2": -0.19, "asymmetry": 0.0, "isotope": "43Ca", "quadrupole_coupling_size_MHz": 0.189, "highest_NQR_line_MHz": 0.04}, "Ca2": {"Vzz_1e21_V_per_m2": 0.46, "asymmetry": 0.0, "isotope": "43Ca", "quadrupole_coupling_size_MHz": 0.449, "highest_NQR_line_MHz": 0.096}, "Mg1": {"Vzz_1e21_V_per_m2": -0.2, "asymmetry": 0.0, "isotope": "25Mg", "quadrupole_coupling_size_MHz": 0.97, "highest_NQR_line_MHz": 0.291}, "Mg2": {"Vzz_1e21_V_per_m2": -0.06, "asymmetry": 0.0, "isotope": "25Mg", "quadrupole_coupling_size_MHz": 0.265, "highest_NQR_line_MHz": 0.079}, "Au": {"Vzz_1e21_V_per_m2": -4.79, "asymmetry": 0.0, "Vzz_axis": "along c", "isotope": "197Au", "quadrupole_coupling_size_MHz": 63.4, "highest_NQR_line_MHz": 31.7}}}, "ground_state": {"method": "r²SCAN", "program": "dft", "energy_above_hull_meV_per_atom": 67, "magnetic_order": "none"}, "notes_on_the_results": {"notes": ["By Löwdin's projections in the DFT code, Au's d orbitals hold 9.70 electrons, and dxy + dx²−y² − (dxz + dyz)/2 − dz² is 0.00, with z along the axis of Vzz. These counts move charge from anions to cations, so they compare only between sites with like neighbours, and to about 0.03 electron. A positive imbalance makes Vzz more positive, but uneven p orbitals, which aren't counted, often outweigh it.", "The gradient at Au is less sure than the known error says. Those of linear gold(I) were 11 to 38% too small, and those of square-planar gold(III) up to 1.9 mm/s off, most of all where the measured one is near zero.", "At Ca1, Ca2, Mg1 and Mg2, a coarser mesh of k-points may change the gradient by up to a quarter, or by 0.04 × 10²¹ V/m² where it is small."]}, "run_times": {"this_property": ["r²SCAN single point with electric field gradients (8 atoms, 1,734 k-points): 51 s on 4 vCPUs (Intel Xeon).", "r²SCAN single point with electric field gradients on a coarser k-mesh as a check (8 atoms, 864 k-points): 39 s on 4 vCPUs (Intel Xeon).", "r²SCAN single point (8 atoms, 507 k-points): 18 s on 4 vCPUs (AMD EPYC).", "Together these used 7.2 vCPU-minutes."]}}